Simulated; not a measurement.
{"formula": "SrLaAuZn", "space_group": "F-43m", "property": "Mössbauer parameters", "of": {"nucleus": "197Au"}, "method": {"name": "r²SCAN", "program": "dft", "known_error": "In our tests on ten salts, and no alloy, its splittings missed the measured ones by 0.4 mm/s on average, and by as much where they were small."}, "notes": ["The parameters are for atoms at rest. They are calculated with harder PAW data than usual. Velocities are for the γ ray of 77.3 keV.", "The line was fitted to shifts from −1.47 to +2.45 mm/s, so one outside that range may be further off.", "The values leave out spin–orbit coupling."], "values": {"sites": {"Au": {"isomer_shift_mm_per_s": null, "quadrupole_splitting_mm_per_s": 0}}}, "structure": {"cell": {"a": 7.574}, "sites": [["Sr", "4a", 0, 0, 0], ["La", "4b", 0.5, 0.5, 0.5], ["Au", "4c", 0.25, 0.25, 0.25], ["Zn", "4d", 0.75, 0.75, 0.75]], "relaxed_in": "r²SCAN", "starting_structure": "a calculated one from the Alexandria database"}, "ground_state": {"method": "r²SCAN", "program": "dft", "energy_above_hull_meV_per_atom": 81, "magnetic_order": "none"}, "notes_on_the_results": {"notes": ["At Au the isomer shift comes out as +6.22 mm/s.", "By Löwdin's projections, Au's d orbitals hold 9.63 electrons. These counts move charge from anions to cations, so they compare only between sites with like neighbours, and to about 0.03 electron.", "The isomer shift is against a source in Pt, from the density at the nucleus by a straight line that is fitted to the measured shifts of 12 sites. It misses those by nearly a fifth of their range, so the shift isn't given as a value."]}, "run_times": {"this_property": ["r²SCAN single point with electric field gradients, 2 runs (4 atoms, 800 eV cutoff): 65 s (15×15×15 k-mesh) and 2.1 min (21×21×21 k-mesh) on 4 vCPUs (Intel Xeon).", "r²SCAN single point (4 atoms, 2,000 k-points): 19 s on 4 vCPUs (Intel Xeon).", "Together these used 14 vCPU-minutes."]}}